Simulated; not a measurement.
{"series": "Ions by the loss of X from HfClX, in the gas", "what_changes": "the ligand X", "about": "These values are gathered from the members' own records, and the series may have further members that aren't given here. A pair of members is compared in the methods that have both. The methods disagree on it if two put it in opposite orders, each by more than any stated margin, and it's otherwise too close to tell if one is within that margin. Signs are counted likewise. A percentage is null where the mean size is within the margin. Agreement between methods doesn't show that they're right.", "quantities": [{"quantity": "the threshold at 0 K of dissociative attachment, with the electron on what is lost, in eV", "methods_and_checks": ["A threshold is the least energy that an electron has to bring for the parts at rest, with no barrier or resonance calculated, and a negative one means that the step gives out energy. Single points in PySCF, in a triple-zeta basis with diffuse functions (quadruple zeta for CCSD(T)), on ωB97X-D3(BJ) structures, with a shared spin–orbit shift and, unless the value is vertical, zero-point energy. A member may never have been made. Each ion has the lowest form that any start reached. Other isomers weren't searched for, and may lie lower. Thresholds of attachment aren't checked against measurements."], "members": [{"member": "e⁻ + HfCpCl → HfCl + Cp⁻ (X = Cp)", "note": "The methods disagree on the spin of HfCpCl: the triplet is lower in r²SCAN-D4, by up to 0.03 eV. The relaxed HfCpCl is taken as the singlet in every method. In ωB97M-V, HfCpCl is a mixture of spins (⟨S²⟩ is 0.45, against 0.00 for a pure singlet), and no energy is corrected for that. Its own record has more doubts.", "ωB97M-V": 2.85, "PBE0-D3(BJ)": 2.96, "r²SCAN-D4": 3.03, "B2GP-PLYP-D3(BJ)": 2.92, "CCSD(T)": 2.76}, {"member": "e⁻ + HfHCl → HfCl + H⁻ (X = H)", "note": "In ωB97M-V, HfHCl is a mixture of spins (⟨S²⟩ is 0.26, against 0.00 for a pure singlet), and no energy is corrected for that. In the reference determinant of B2GP-PLYP-D3(BJ), HfCl is a mixture of spins (⟨S²⟩ is 0.90, against 0.75 for a pure doublet), which makes B2GP-PLYP-D3(BJ) less sure.", "ωB97M-V": 2.11, "PBE0-D3(BJ)": 2.28, "r²SCAN-D4": 2.33, "B2GP-PLYP-D3(BJ)": 2.27, "CCSD(T)": 2.09}, {"member": "e⁻ + HfMeCl → HfCl + CH3⁻ (X = Me)", "note": "In the reference determinant of CCSD(T), HfMeCl is a mixture of spins (⟨S²⟩ is 0.49, against 0.00 for a pure singlet), which makes CCSD(T) less sure. In the reference determinant of B2GP-PLYP-D3(BJ), HfCl is a mixture of spins (⟨S²⟩ is 0.90, against 0.75 for a pure doublet), which makes B2GP-PLYP-D3(BJ) less sure.", "ωB97M-V": 3.02, "PBE0-D3(BJ)": 3.19, "r²SCAN-D4": 3.22, "B2GP-PLYP-D3(BJ)": 3.11, "CCSD(T)": 2.94}, {"member": "e⁻ + HfEtCl → HfCl + C2H5⁻ (X = Et)", "note": "In the reference determinant of B2GP-PLYP-D3(BJ), HfCl is a mixture of spins (⟨S²⟩ is 0.90, against 0.75 for a pure doublet), which makes B2GP-PLYP-D3(BJ) less sure.", "ωB97M-V": 3.15, "PBE0-D3(BJ)": 3.24, "r²SCAN-D4": 3.33, "B2GP-PLYP-D3(BJ)": 3.29, "CCSD(T)": 3.15}, {"member": "e⁻ + HfFCl → HfCl + F⁻ (X = F)", "note": "In the reference determinant of CCSD(T), HfFCl is a mixture of spins (⟨S²⟩ is 0.48, against 0.00 for a pure singlet), which makes CCSD(T) less sure. In the reference determinant of B2GP-PLYP-D3(BJ), HfCl is a mixture of spins (⟨S²⟩ is 0.90, against 0.75 for a pure doublet), which makes B2GP-PLYP-D3(BJ) less sure.", "ωB97M-V": 3.48, "PBE0-D3(BJ)": 3.53, "r²SCAN-D4": 3.7, "B2GP-PLYP-D3(BJ)": 3.49, "CCSD(T)": 3.45}, {"member": "e⁻ + HfCl2 → HfCl + Cl⁻ (X = Cl)", "note": "In the reference determinant of CCSD(T), HfCl2 is a mixture of spins (⟨S²⟩ is 0.51, against 0.00 for a pure singlet), which makes CCSD(T) and B2GP-PLYP-D3(BJ) less sure. In the reference determinant of B2GP-PLYP-D3(BJ), HfCl is a mixture of spins (⟨S²⟩ is 0.90, against 0.75 for a pure doublet), which makes B2GP-PLYP-D3(BJ) less sure.", "ωB97M-V": 1.67, "PBE0-D3(BJ)": 1.73, "r²SCAN-D4": 1.83, "B2GP-PLYP-D3(BJ)": 1.73, "CCSD(T)": 1.63}, {"member": "e⁻ + HfClBr → HfCl + Br⁻ (X = Br)", "note": "In ωB97M-V, HfClBr is a mixture of spins (⟨S²⟩ is 0.17, against 0.00 for a pure singlet), and no energy is corrected for that. In the reference determinant of B2GP-PLYP-D3(BJ), HfCl is a mixture of spins (⟨S²⟩ is 0.90, against 0.75 for a pure doublet), which makes B2GP-PLYP-D3(BJ) less sure.", "ωB97M-V": 1.26, "PBE0-D3(BJ)": 1.32, "r²SCAN-D4": 1.41, "B2GP-PLYP-D3(BJ)": 1.37, "CCSD(T)": 1.2}, {"member": "e⁻ + HfCl(NH2) → HfCl + NH2⁻ (X = NH2, amido)", "note": "In the reference determinant of B2GP-PLYP-D3(BJ), HfCl is a mixture of spins (⟨S²⟩ is 0.90, against 0.75 for a pure doublet), which makes B2GP-PLYP-D3(BJ) less sure.", "ωB97M-V": 3.87, "PBE0-D3(BJ)": 3.98, "r²SCAN-D4": 4.01, "B2GP-PLYP-D3(BJ)": 3.95, "CCSD(T)": 3.85}, {"member": "e⁻ + HfCl(NMe2) → HfCl + NMe2⁻ (X = NMe2, dimethylamido)", "note": "In the reference determinant of B2GP-PLYP-D3(BJ), HfCl is a mixture of spins (⟨S²⟩ is 0.90, against 0.75 for a pure doublet), which makes B2GP-PLYP-D3(BJ) less sure.", "ωB97M-V": 3.57, "PBE0-D3(BJ)": 3.6, "r²SCAN-D4": 3.67, "B2GP-PLYP-D3(BJ)": 3.78, "CCSD(T)": 3.67}, {"member": "e⁻ + HfCl(OH) → HfCl + OH⁻ (X = OH, hydroxo)", "note": "In the reference determinant of B2GP-PLYP-D3(BJ), HfCl is a mixture of spins (⟨S²⟩ is 0.90, against 0.75 for a pure doublet), which makes B2GP-PLYP-D3(BJ) less sure.", "ωB97M-V": 4.06, "PBE0-D3(BJ)": 4.02, "r²SCAN-D4": 4.17, "B2GP-PLYP-D3(BJ)": 4.1, "CCSD(T)": 4.04}, {"member": "e⁻ + HfCl(OMe) → HfCl + OCH3⁻ (X = OMe, methoxo)", "note": "In the reference determinant of B2GP-PLYP-D3(BJ), HfCl is a mixture of spins (⟨S²⟩ is 0.90, against 0.75 for a pure doublet), which makes B2GP-PLYP-D3(BJ) less sure.", "ωB97M-V": 3.85, "PBE0-D3(BJ)": 3.78, "r²SCAN-D4": 3.89, "B2GP-PLYP-D3(BJ)": 4.01, "CCSD(T)": 3.91}, {"member": "e⁻ + HfCl(OEt) → HfCl + OEt⁻ (X = OEt, ethoxo)", "note": "In the reference determinant of B2GP-PLYP-D3(BJ), HfCl is a mixture of spins (⟨S²⟩ is 0.90, against 0.75 for a pure doublet), which makes B2GP-PLYP-D3(BJ) less sure.", "ωB97M-V": 3.76, "PBE0-D3(BJ)": 3.7, "r²SCAN-D4": 3.77, "B2GP-PLYP-D3(BJ)": 3.92, "CCSD(T)": 3.81}], "agreement": {"margin": 0.05, "all methods": {"on_each_member's_sign": {"agree": 12, "disagree": 0}, "on_each_pair's_order": {"agree": 61, "disagree": 1, "too_close_to_tell": 4}}, "PBE0-D3(BJ) against ωB97M-V": {"on_each_member's_sign": {"agree": 12, "disagree": 0}, "on_each_pair's_order": {"agree": 63, "disagree": 0, "too_close_to_tell": 3}, "mean_difference": 0.0567, "mean_absolute_difference_as_percent_of_the_mean_size": 2.8, "mean_absolute_difference_in_changes_between_members_as_percent_of_their_mean_size": 9.1}, "r²SCAN-D4 against ωB97M-V": {"on_each_member's_sign": {"agree": 12, "disagree": 0}, "on_each_pair's_order": {"agree": 64, "disagree": 0, "too_close_to_tell": 2}, "mean_difference": 0.143, "mean_absolute_difference_as_percent_of_the_mean_size": 4.7, "mean_absolute_difference_in_changes_between_members_as_percent_of_their_mean_size": 7.4}, "B2GP-PLYP-D3(BJ) against ωB97M-V": {"on_each_member's_sign": {"agree": 12, "disagree": 0}, "on_each_pair's_order": {"agree": 64, "disagree": 0, "too_close_to_tell": 2}, "mean_difference": 0.108, "mean_absolute_difference_as_percent_of_the_mean_size": 3.5, "mean_absolute_difference_in_changes_between_members_as_percent_of_their_mean_size": 6.7}, "CCSD(T) against ωB97M-V": {"on_each_member's_sign": {"agree": 12, "disagree": 0}, "on_each_pair's_order": {"agree": 64, "disagree": 0, "too_close_to_tell": 2}, "mean_difference": -0.0125, "mean_absolute_difference_as_percent_of_the_mean_size": 1.6, "mean_absolute_difference_in_changes_between_members_as_percent_of_their_mean_size": 6.3}}}, {"quantity": "the threshold at 0 K of dissociative ionisation, in eV", "methods_and_checks": ["A threshold is the least energy that an electron has to bring for the parts at rest, with no barrier or resonance calculated, and a negative one means that the step gives out energy. Single points in PySCF, in a triple-zeta basis with diffuse functions (quadruple zeta for CCSD(T)), on ωB97X-D3(BJ) structures, with a shared spin–orbit shift and, unless the value is vertical, zero-point energy. A member may never have been made. Each ion has the lowest form that any start reached. Other isomers weren't searched for, and may lie lower. The check that follows covers only the members that are marked as within it. On 16 measured thresholds of dissociative ionisation (of halomethanes, three hydrides and three carbonyls), ωB97M-V is off by a mean of 0.25 eV (2.1%), which passes the limit of 3% that was set beforehand, as do its trends."], "members": [{"member": "e⁻ + HfCpCl → HfCl⁺ + Cp + 2 e⁻ (X = Cp)", "note": "The methods disagree on the spin of HfCpCl: the triplet is lower in r²SCAN-D4, by up to 0.03 eV. The relaxed HfCpCl is taken as the singlet in every method. In ωB97M-V, HfCpCl is a mixture of spins (⟨S²⟩ is 0.45, against 0.00 for a pure singlet), and no energy is corrected for that. Its own record has more doubts.", "ωB97M-V": 11.61, "PBE0-D3(BJ)": 11.62, "r²SCAN-D4": 11.55, "B2GP-PLYP-D3(BJ)": 11.73, "CCSD(T)": 11.65}, {"member": "e⁻ + HfHCl → HfCl⁺ + H + 2 e⁻ (X = H)", "note": "In ωB97M-V, HfHCl is a mixture of spins (⟨S²⟩ is 0.26, against 0.00 for a pure singlet), and no energy is corrected for that. In ωB97M-V, HfCl⁺ is a mixture of spins (⟨S²⟩ is 0.39, against 0.00 for a pure singlet), and no energy is corrected for that.", "ωB97M-V": 9.86, "PBE0-D3(BJ)": 9.78, "r²SCAN-D4": 9.84, "B2GP-PLYP-D3(BJ)": 9.75, "CCSD(T)": 9.89}, {"member": "e⁻ + HfMeCl → HfCl⁺ + CH3 + 2 e⁻ (X = Me)", "note": "In the reference determinant of CCSD(T), HfMeCl is a mixture of spins (⟨S²⟩ is 0.49, against 0.00 for a pure singlet), which makes CCSD(T) less sure. In ωB97M-V, HfCl⁺ is a mixture of spins (⟨S²⟩ is 0.39, against 0.00 for a pure singlet), and no energy is corrected for that.", "ωB97M-V": 10.06, "PBE0-D3(BJ)": 10.03, "r²SCAN-D4": 9.92, "B2GP-PLYP-D3(BJ)": 10.03, "CCSD(T)": 10.06}, {"member": "e⁻ + HfEtCl → HfCl⁺ + C2H5 + 2 e⁻ (X = Et)", "note": "In ωB97M-V, HfCl⁺ is a mixture of spins (⟨S²⟩ is 0.39, against 0.00 for a pure singlet), and no energy is corrected for that.", "ωB97M-V": 9.89, "PBE0-D3(BJ)": 9.77, "r²SCAN-D4": 9.72, "B2GP-PLYP-D3(BJ)": 9.92, "CCSD(T)": 10.0}, {"member": "e⁻ + HfFCl → HfCl⁺ + F + 2 e⁻ (X = F)", "note": "In the reference determinant of CCSD(T), HfFCl is a mixture of spins (⟨S²⟩ is 0.48, against 0.00 for a pure singlet), which makes CCSD(T) less sure. In ωB97M-V, HfCl⁺ is a mixture of spins (⟨S²⟩ is 0.39, against 0.00 for a pure singlet), and no energy is corrected for that.", "ωB97M-V": 13.8, "PBE0-D3(BJ)": 13.67, "r²SCAN-D4": 13.81, "B2GP-PLYP-D3(BJ)": 13.82, "CCSD(T)": 13.87}, {"member": "e⁻ + HfCl2 → HfCl⁺ + Cl + 2 e⁻ (X = Cl)", "note": "In the reference determinant of CCSD(T), HfCl2 is a mixture of spins (⟨S²⟩ is 0.51, against 0.00 for a pure singlet), which makes CCSD(T) and B2GP-PLYP-D3(BJ) less sure. In ωB97M-V, HfCl⁺ is a mixture of spins (⟨S²⟩ is 0.39, against 0.00 for a pure singlet), and no energy is corrected for that.", "ωB97M-V": 12.24, "PBE0-D3(BJ)": 12.17, "r²SCAN-D4": 12.23, "B2GP-PLYP-D3(BJ)": 12.21, "CCSD(T)": 12.23}, {"member": "e⁻ + HfClBr → HfCl⁺ + Br + 2 e⁻ (X = Br)", "note": "In ωB97M-V, HfClBr is a mixture of spins (⟨S²⟩ is 0.17, against 0.00 for a pure singlet), and no energy is corrected for that. In ωB97M-V, HfCl⁺ is a mixture of spins (⟨S²⟩ is 0.39, against 0.00 for a pure singlet), and no energy is corrected for that.", "ωB97M-V": 11.47, "PBE0-D3(BJ)": 11.51, "r²SCAN-D4": 11.57, "B2GP-PLYP-D3(BJ)": 11.57, "CCSD(T)": 11.53}, {"member": "e⁻ + HfCl(NH2) → HfCl⁺ + NH2 + 2 e⁻ (X = NH2, amido)", "note": "In ωB97M-V, HfCl⁺ is a mixture of spins (⟨S²⟩ is 0.39, against 0.00 for a pure singlet), and no energy is corrected for that.", "ωB97M-V": 11.53, "PBE0-D3(BJ)": 11.44, "r²SCAN-D4": 11.37, "B2GP-PLYP-D3(BJ)": 11.57, "CCSD(T)": 11.65}, {"member": "e⁻ + HfCl(NMe2) → HfCl⁺ + NMe2 + 2 e⁻ (X = NMe2, dimethylamido)", "note": "In ωB97M-V, HfCl⁺ is a mixture of spins (⟨S²⟩ is 0.39, against 0.00 for a pure singlet), and no energy is corrected for that.", "ωB97M-V": 11.02, "PBE0-D3(BJ)": 10.92, "r²SCAN-D4": 10.9, "B2GP-PLYP-D3(BJ)": 11.22, "CCSD(T)": 11.26}, {"member": "e⁻ + HfCl(OH) → HfCl⁺ + OH + 2 e⁻ (X = OH, hydroxo)", "note": "In ωB97M-V, HfCl⁺ is a mixture of spins (⟨S²⟩ is 0.39, against 0.00 for a pure singlet), and no energy is corrected for that.", "ωB97M-V": 12.75, "PBE0-D3(BJ)": 12.52, "r²SCAN-D4": 12.61, "B2GP-PLYP-D3(BJ)": 12.81, "CCSD(T)": 12.89}, {"member": "e⁻ + HfCl(OMe) → HfCl⁺ + OCH3 + 2 e⁻ (X = OMe, methoxo)", "note": "In ωB97M-V, HfCl⁺ is a mixture of spins (⟨S²⟩ is 0.39, against 0.00 for a pure singlet), and no energy is corrected for that.", "ωB97M-V": 12.3, "PBE0-D3(BJ)": 12.07, "r²SCAN-D4": 12.11, "B2GP-PLYP-D3(BJ)": 12.48, "CCSD(T)": 12.53}, {"member": "e⁻ + HfCl(OEt) → HfCl⁺ + OEt + 2 e⁻ (X = OEt, ethoxo)", "note": "In ωB97M-V, HfCl⁺ is a mixture of spins (⟨S²⟩ is 0.39, against 0.00 for a pure singlet), and no energy is corrected for that. Its own record has more doubts.", "ωB97M-V": 12.29, "PBE0-D3(BJ)": 12.07, "r²SCAN-D4": 12.1, "B2GP-PLYP-D3(BJ)": 12.49, "CCSD(T)": 12.54}], "agreement": {"margin": 0.05, "all methods": {"on_each_member's_sign": {"agree": 12, "disagree": 0}, "on_each_pair's_order": {"agree": 59, "disagree": 4, "too_close_to_tell": 3}}, "PBE0-D3(BJ) against ωB97M-V": {"on_each_member's_sign": {"agree": 12, "disagree": 0}, "on_each_pair's_order": {"agree": 61, "disagree": 2, "too_close_to_tell": 3}, "mean_difference": -0.104, "mean_absolute_difference_as_percent_of_the_mean_size": 1.0, "mean_absolute_difference_in_changes_between_members_as_percent_of_their_mean_size": 7.4}, "r²SCAN-D4 against ωB97M-V": {"on_each_member's_sign": {"agree": 12, "disagree": 0}, "on_each_pair's_order": {"agree": 60, "disagree": 2, "too_close_to_tell": 4}, "mean_difference": -0.0908, "mean_absolute_difference_as_percent_of_the_mean_size": 0.9, "mean_absolute_difference_in_changes_between_members_as_percent_of_their_mean_size": 7.6}, "B2GP-PLYP-D3(BJ) against ωB97M-V": {"on_each_member's_sign": {"agree": 12, "disagree": 0}, "on_each_pair's_order": {"agree": 62, "disagree": 0, "too_close_to_tell": 4}, "mean_difference": 0.065, "mean_absolute_difference_as_percent_of_the_mean_size": 0.8, "mean_absolute_difference_in_changes_between_members_as_percent_of_their_mean_size": 8.2}, "CCSD(T) against ωB97M-V": {"on_each_member's_sign": {"agree": 12, "disagree": 0}, "on_each_pair's_order": {"agree": 62, "disagree": 0, "too_close_to_tell": 4}, "mean_difference": 0.107, "mean_absolute_difference_as_percent_of_the_mean_size": 0.9, "mean_absolute_difference_in_changes_between_members_as_percent_of_their_mean_size": 7.6}}}, {"quantity": "the threshold at 0 K of dissociative attachment, with the electron on what remains, in eV", "methods_and_checks": ["A threshold is the least energy that an electron has to bring for the parts at rest, with no barrier or resonance calculated, and a negative one means that the step gives out energy. Single points in PySCF, in a triple-zeta basis with diffuse functions (quadruple zeta for CCSD(T)), on ωB97X-D3(BJ) structures, with a shared spin–orbit shift and, unless the value is vertical, zero-point energy. A member may never have been made. Each ion has the lowest form that any start reached. Other isomers weren't searched for, and may lie lower. Thresholds of attachment aren't checked against measurements."], "members": [{"member": "e⁻ + HfCpCl → HfCl⁻ + Cp (X = Cp)", "note": "The methods disagree on the spin of HfCpCl: the triplet is lower in r²SCAN-D4, by up to 0.03 eV. The relaxed HfCpCl is taken as the singlet in every method. In ωB97M-V, HfCpCl is a mixture of spins (⟨S²⟩ is 0.45, against 0.00 for a pure singlet), and no energy is corrected for that.", "ωB97M-V": 4.3, "PBE0-D3(BJ)": 4.19, "r²SCAN-D4": 4.12, "B2GP-PLYP-D3(BJ)": 4.4, "CCSD(T)": 4.2}, {"member": "e⁻ + HfHCl → HfCl⁻ + H (X = H)", "note": "In ωB97M-V, HfHCl is a mixture of spins (⟨S²⟩ is 0.26, against 0.00 for a pure singlet), and no energy is corrected for that.", "ωB97M-V": 2.55, "PBE0-D3(BJ)": 2.36, "r²SCAN-D4": 2.42, "B2GP-PLYP-D3(BJ)": 2.42, "CCSD(T)": 2.43}, {"member": "e⁻ + HfMeCl → HfCl⁻ + CH3 (X = Me)", "note": "In the reference determinant of CCSD(T), HfMeCl is a mixture of spins (⟨S²⟩ is 0.49, against 0.00 for a pure singlet), which makes CCSD(T) less sure.", "ωB97M-V": 2.75, "PBE0-D3(BJ)": 2.61, "r²SCAN-D4": 2.5, "B2GP-PLYP-D3(BJ)": 2.7, "CCSD(T)": 2.61}, {"member": "e⁻ + HfEtCl → HfCl⁻ + C2H5 (X = Et)", "ωB97M-V": 2.58, "PBE0-D3(BJ)": 2.34, "r²SCAN-D4": 2.3, "B2GP-PLYP-D3(BJ)": 2.59, "CCSD(T)": 2.55}, {"member": "e⁻ + HfFCl → HfCl⁻ + F (X = F)", "note": "In the reference determinant of CCSD(T), HfFCl is a mixture of spins (⟨S²⟩ is 0.48, against 0.00 for a pure singlet), which makes CCSD(T) less sure.", "ωB97M-V": 6.48, "PBE0-D3(BJ)": 6.24, "r²SCAN-D4": 6.39, "B2GP-PLYP-D3(BJ)": 6.49, "CCSD(T)": 6.42}, {"member": "e⁻ + HfCl2 → HfCl⁻ + Cl (X = Cl)", "note": "In the reference determinant of CCSD(T), HfCl2 is a mixture of spins (⟨S²⟩ is 0.51, against 0.00 for a pure singlet), which makes CCSD(T) and B2GP-PLYP-D3(BJ) less sure.", "ωB97M-V": 4.93, "PBE0-D3(BJ)": 4.74, "r²SCAN-D4": 4.8, "B2GP-PLYP-D3(BJ)": 4.88, "CCSD(T)": 4.78}, {"member": "e⁻ + HfClBr → HfCl⁻ + Br (X = Br)", "note": "In ωB97M-V, HfClBr is a mixture of spins (⟨S²⟩ is 0.17, against 0.00 for a pure singlet), and no energy is corrected for that.", "ωB97M-V": 4.16, "PBE0-D3(BJ)": 4.08, "r²SCAN-D4": 4.14, "B2GP-PLYP-D3(BJ)": 4.24, "CCSD(T)": 4.08}, {"member": "e⁻ + HfCl(NH2) → HfCl⁻ + NH2 (X = NH2, amido)", "ωB97M-V": 4.22, "PBE0-D3(BJ)": 4.01, "r²SCAN-D4": 3.95, "B2GP-PLYP-D3(BJ)": 4.24, "CCSD(T)": 4.19}, {"member": "e⁻ + HfCl(NMe2) → HfCl⁻ + NMe2 (X = NMe2, dimethylamido)", "ωB97M-V": 3.71, "PBE0-D3(BJ)": 3.49, "r²SCAN-D4": 3.47, "B2GP-PLYP-D3(BJ)": 3.88, "CCSD(T)": 3.8}, {"member": "e⁻ + HfCl(OH) → HfCl⁻ + OH (X = OH, hydroxo)", "ωB97M-V": 5.44, "PBE0-D3(BJ)": 5.09, "r²SCAN-D4": 5.19, "B2GP-PLYP-D3(BJ)": 5.48, "CCSD(T)": 5.44}, {"member": "e⁻ + HfCl(OMe) → HfCl⁻ + OCH3 (X = OMe, methoxo)", "ωB97M-V": 4.99, "PBE0-D3(BJ)": 4.64, "r²SCAN-D4": 4.68, "B2GP-PLYP-D3(BJ)": 5.15, "CCSD(T)": 5.07}, {"member": "e⁻ + HfCl(OEt) → HfCl⁻ + OEt (X = OEt, ethoxo)", "note": "OEt keeps 1 imaginary mode, of up to 64i cm⁻¹, which pushing the atoms that way didn't remove.", "ωB97M-V": 4.98, "PBE0-D3(BJ)": 4.65, "r²SCAN-D4": 4.67, "B2GP-PLYP-D3(BJ)": 5.16, "CCSD(T)": 5.09}], "agreement": {"margin": 0.05, "all methods": {"on_each_member's_sign": {"agree": 12, "disagree": 0}, "on_each_pair's_order": {"agree": 59, "disagree": 4, "too_close_to_tell": 3}}, "PBE0-D3(BJ) against ωB97M-V": {"on_each_member's_sign": {"agree": 12, "disagree": 0}, "on_each_pair's_order": {"agree": 61, "disagree": 2, "too_close_to_tell": 3}, "mean_difference": -0.221, "mean_absolute_difference_as_percent_of_the_mean_size": 5.2, "mean_absolute_difference_in_changes_between_members_as_percent_of_their_mean_size": 7.4}, "r²SCAN-D4 against ωB97M-V": {"on_each_member's_sign": {"agree": 12, "disagree": 0}, "on_each_pair's_order": {"agree": 60, "disagree": 2, "too_close_to_tell": 4}, "mean_difference": -0.205, "mean_absolute_difference_as_percent_of_the_mean_size": 4.8, "mean_absolute_difference_in_changes_between_members_as_percent_of_their_mean_size": 7.6}, "B2GP-PLYP-D3(BJ) against ωB97M-V": {"on_each_member's_sign": {"agree": 12, "disagree": 0}, "on_each_pair's_order": {"agree": 62, "disagree": 0, "too_close_to_tell": 4}, "mean_difference": 0.045, "mean_absolute_difference_as_percent_of_the_mean_size": 2.0, "mean_absolute_difference_in_changes_between_members_as_percent_of_their_mean_size": 8.1}, "CCSD(T) against ωB97M-V": {"on_each_member's_sign": {"agree": 12, "disagree": 0}, "on_each_pair's_order": {"agree": 62, "disagree": 0, "too_close_to_tell": 4}, "mean_difference": -0.0358, "mean_absolute_difference_as_percent_of_the_mean_size": 1.9, "mean_absolute_difference_in_changes_between_members_as_percent_of_their_mean_size": 7.5}}}]}